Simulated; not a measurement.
{"formula": "PtCr2Te6", "space_group": "P-31m", "property": "one free layer's structure and bands, and the energy to peel it off the crystal", "method": {"name": "r²SCAN+rVV10", "program": "dft", "known_error": "Layers with moments or a Hubbard U are all but untested against measurement, and in our tests of r²SCAN+rVV10 on others its exfoliation energies lay within the wide scatter of measurements for three crystals and 35% under the one measurement for a fourth, and of gapless layers only graphene has been compared, whose work function it put 0.3 eV too low."}, "notes": ["Energies are for each Å² that the layer has in the crystal.", "The layer's values leave out spin–orbit coupling.", "The free layer keeps the order of spins that it has within the crystal, though the crystal as a whole is antiferromagnetic, and no other was tried.", "r²SCAN can give a metal moments that the real one lacks, so the layer's may be false, and so may the bands that it has with them.", "The shortest contact between the crystal's layers is Te–Te.", "The layer was relaxed with about 14 Å of vacuum between its images, keeping its symmetry, and wasn't tested for distortions or unstable vibrations. Its cell is converged to about 0.3% by its stress, with any steps made between relaxations in fixed cells.", "The space group and the ground state are the bulk crystal's, as are the sizes of the errors in the later notes, though their warnings about the method hold for the layer too.", "The remaining notes are on the crystal's structure and ground state.", "r²SCAN+rVV10 can give a metal moments that are too large, or that the real one lacks, and can choose the wrong order."], "caution": "Some of these results are doubtful; see the notes after them.", "values": {"exfoliation_energy_meV_per_Å2": 23.2, "exfoliation_energy_meV_per_atom": 104, "exfoliation_energy_without_relaxing_the_layer_meV_per_Å2": 34.1, "exfoliation_energy_from_a_better_stacking_meV_per_Å2": 23.9, "layer_band_gap_eV": 0.0, "layer_states_at_fermi_level_per_eV_per_atom": 0.27, "layer_work_function_eV": 5.28, "layer_magnetic_order": "ferromagnetic", "layer_net_moment_μB_per_formula_unit": 5.33, "layer_thickness_between_outermost_nuclei_Å": 3.29, "layer_strain_when_freed_percent": -5.6, "layer_spacing_in_the_crystal_Å": 5.84, "shortest_contact_between_layers_Å": 3.68}, "structure": {"free_layer": {"layer_group_in_its_standard_setting": "p-31m", "cell": {"a": 6.431, "b": 6.431, "gamma": 120.0}, "columns": ["element", "x", "y", "height_Å", "moment_within_its_sphere_μB"], "atoms": [["Pt", 0.0, 0.0, 0.0, 0.02], ["Cr", 0.3333, 0.6667, 0.0, 2.98], ["Cr", 0.6667, 0.3333, 0.0, 2.98], ["Te", 0.0, 0.6685, -1.645, -0.11], ["Te", 0.3315, 0.3315, -1.645, -0.11], ["Te", 0.6685, 0.0, -1.645, -0.11], ["Te", 0.0, 0.3315, 1.645, -0.11], ["Te", 0.3315, 0.0, 1.645, -0.11], ["Te", 0.6685, 0.6685, 1.645, -0.11]], "relaxed_in": "r²SCAN+rVV10"}, "bulk_crystal": {"cell": {"a": 6.813, "c": 5.835}, "sites": [["Pt", "1a", 0, 0, 0], ["Cr", "2c", "1/3", "2/3", 0], ["Te", "6k", 0.3324, 0, 0.2516]], "relaxed_in": "r²SCAN+rVV10", "starting_structure": "a calculated one from the Alexandria database"}}, "ground_state": {"method": "r²SCAN+rVV10", "program": "dft", "energy_above_hull_meV_per_atom": 26, "magnetic_order": "antiferromagnetic"}, "notes_on_the_results": {"notes": ["By an estimate from runs of rigid layers, the crystal would gain 0.7 meV/Å² by sliding its layers to another stacking.", "The layer's energy falls unusually far as it relaxes. That may mean that its electrons have settled in another state than the crystal's, and then its values are false."]}, "run_times": {"this_property": ["r²SCAN+rVV10 single point, 8 runs (spin-polarised): from 10 s (9 atoms, 64 k-points, cell with vacuum) to 3.7 min (18 atoms, 384 k-points) on 16 vCPUs (AMD EPYC), summing to 12 min.", "r²SCAN+rVV10 relaxation in a fixed cell, 5 runs (9 atoms, 64 k-points, spin-polarised, cell with vacuum): from 13 s to 17 s (both of those: 4 steps) on 16 vCPUs (AMD EPYC), summing to 77 s.", "r²SCAN+rVV10 single point with band energies (9 atoms, 81 k-points, bands at 50 k-points, spin-polarised, cell with vacuum): 24 s on 16 vCPUs (AMD EPYC).", "Together these used 3.7 vCPU-hours."]}}